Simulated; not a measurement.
{"formula": "C9H20ClO3PV", "space_group": "P-1", "property": "magnetic ground state among collinear orders", "method": {"name": "r²SCAN+rVV10", "program": "dft", "known_error": "On insulators without a U in our tests, it told rightly whether a magnet has a net moment or is an antiferromagnet in 124 of 135, missed measured ordered moments by 0.4 μB on average, and gave an order to 9 of 22 that really have none. Its competing phases and elements may have used any of our builds. Put on one zero, their energies agreed within 0.13 meV per atom in nine of ten, but about one magnetic run in fifty ended in another state."}, "notes": ["The moments are spins alone, and a site's is that within a sphere whose radius is about 0.4 of its atom's shortest bond.", "A label such as O3 counts that element's sites, in the structure's order.", "Without a U, the gap in r²SCAN+rVV10 of a compound with moments on an open d shell can be several times too narrow."], "caution": "Some of these results are doubtful; see the notes after them.", "structure": {"cell": {"a": 8.308, "b": 8.732, "c": 10.022, "alpha": 118.86, "beta": 100.99, "gamma": 92.31}, "sites": [["V", "2i", 0.1165, 0.0024, 0.1473], ["H", "2i", 0.0037, 0.6431, 0.264], ["H", "2i", 0.051, 0.3919, 1.0063], ["H", "2i", 0.1067, 0.4352, 0.6416], ["H", "2i", 0.1738, 0.52, 0.8458], ["H", "2i", 0.1073, 0.7223, 0.6382], ["H", "2i", 0.1892, 0.4359, 0.1832], ["H", "2i", 0.1776, 0.8343, 0.4468], ["H", "2i", 0.1989, 0.1672, 0.571], ["H", "2i", 0.2608, 0.4875, 1.0518], ["H", "2i", 0.2438, 0.8051, 0.8252], ["H", "2i", 0.3077, 0.6631, 0.653], ["H", "2i", 0.3633, 0.7481, 0.4718], ["H", "2i", 0.3707, -0.0335, 0.5048], ["H", "2i", 0.4299, 0.2889, 0.1817], ["H", "2i", 0.4392, 0.399, 0.6886], ["H", "2i", 0.4469, 0.4302, 0.8773], ["H", "2i", 0.4337, -0.022, 0.7601], ["H", "2i", 0.4174, 0.071, 1.0275], ["H", "2i", 0.4913, 0.251, 1.0092], ["H", "2i", 0.4966, 0.2327, 0.7323], ["C", "2i", 0.1199, 0.4005, 0.7337], ["C", "2i", 0.1787, 0.3931, 1.0595], ["C", "2i", 0.2302, 0.256, 0.6987], ["C", "2i", 0.2252, 0.2084, 0.9833], ["C", "2i", 0.2368, 0.7712, 0.7039], ["C", "2i", 0.304, 0.8665, 0.5181], ["C", "2i", 0.3057, 0.9264, 0.6894], ["C", "2i", 0.4023, 0.2053, 1.0547], ["C", "2i", 0.4145, 0.3322, 0.7524], ["P", "2i", 0.184, 0.1054, 0.7665], ["O", "2i", 0.0024, 0.9679, 0.2905], ["O", "2i", 0.1083, 0.0933, 0.9976], ["O", "2i", 0.239, 0.8595, 0.1008], ["Cl", "2i", 0.2564, 0.2659, 0.3628]], "relaxed_in": "r²SCAN+rVV10", "starting_structure": "a measured one from the Crystallography Open Database"}, "values": {"magnetic_order": "ferromagnetic", "kind_of_order_is_decided_in_this_method": false, "net_moment_μB_per_formula_unit": 1.0, "magnetisation_T": 0.038, "site_moments_μB": {"V": 0.68, "O3": -0.1}, "list_of_orders": [{"order": "spins opposed in none of the V–V pairs at 3.19 Å, all at 7.51 Å, all at 7.70 Å and none at 7.80 Å", "energy_meV_per_magnetic_atom": 0.0}, {"order": "spins opposed in none of the V–V pairs at 3.19 Å, none at 7.51 Å, all at 7.70 Å and none at 7.80 Å", "energy_meV_per_magnetic_atom": 0.0}, {"order": "spins opposed in none of the V–V pairs at 3.19 Å, all at 7.51 Å, all at 7.70 Å and all at 7.80 Å", "energy_meV_per_magnetic_atom": 0.0}, {"order": "spins opposed in none of the V–V pairs at 3.19 Å, none at 7.51 Å, all at 7.70 Å and all at 7.80 Å", "energy_meV_per_magnetic_atom": 0.0}, {"order": "parallel spins", "energy_meV_per_magnetic_atom": 0}, {"order": "spins opposed in all of the V–V pairs at 3.19 Å, all at 7.51 Å, all at 7.70 Å and none at 7.80 Å", "energy_meV_per_magnetic_atom": 0.6}]}, "ground_state": {"method": "r²SCAN+rVV10", "program": "dft", "energy_above_hull_meV_per_atom": 85}, "notes_on_the_results": {"notes": ["By their coarse meshes of k-points, the list's energies can be several meV off.", "The lowest orders that were compared lie within 1 meV per magnetic atom of each other, so in this method the crystal would order only below about 10 K, if at all, unless other pairs of spins couple more strongly.", "The crystal's relaxation moved far from the starting structure.", "Its volume ends 8% smaller than in the measured structure from which it began. The calculation leaves out thermal and zero-point expansion.", "The magnetic order is undecided, since the lowest states are too close to rank with confidence. One of them has opposed spins and no net moment, and the values are for another.", "This is the lowest state found from 22 collinear starts. The list's distances and energies, per V, are from rougher runs with fewer k-points, on the structure relaxed from parallel spins. With the full k-points, and relaxed only where that promised a gain, the best other state lies within 0.1 meV per V of it. In the rougher runs, an opposed order at +0.6 meV per V has a gap in r²SCAN+rVV10 that is 0.10 eV wider than parallel spins'. The list leaves out further states, from 0.0 up."]}}